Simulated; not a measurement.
{"formula": "Cs3Zn2PaO6", "space_group": "P-3m1", "property": "phonon spectrum", "method": {"name": "harmonic phonons by finite displacements in r²SCAN", "program": "Our DFT code for the forces and phonopy 4.13 for the interpolation, with our own scripts for the force constants and sums", "known_error": "In our tests of r²SCAN, 11 of 136 crystals with a measured structure had an imaginary mode, and in 7 crystals whose lowest mode was at 20i to 73i cm⁻¹, VASP's lay within 9 cm⁻¹ of it."}, "notes": ["The force constants are from frozen waves at 4 distinct wavevectors, on a superlattice that is at least 12 Å across.", "The LO–TO splitting is from Born charges and ε∞ found by perturbation theory in our DFT code with r²SCAN.", "The zone's boundary is listed only where a wave doubles the cell.", "The dispersion's lines are in the reciprocal axes of the conventional cell, and run from Γ up to the wave that doubles the primitive cell. A point with * is interpolated, which is least sure for the lowest branches, and can make a real mode imaginary. At ζ = 0 the longitudinal modes have their shift for that direction. A mode with * that lies below the lowest calculated one may be the interpolation's own error.", "A negative frequency is an imaginary one.", "The vibrations are calculated without spin–orbit coupling, which can shift them with such heavy atoms.", "The remaining notes are on the crystal's structure and ground state.", "Few compounds of Pa have been made, so a missing competing phase is likelier than usual.", "Where empty 5f levels set the gap, that in r²SCAN can be far narrower than a hybrid functional's, and we haven't tested it against measurement."], "caution": "Some of these results are doubtful; see the notes after them.", "values": {"has_imaginary_modes": true, "most_imaginary_frequency_cm-1": -16, "most_imaginary_at": "A", "highest_frequency_cm-1": 749, "optical_frequencies_at_gamma_cm-1": [49, 50, 50, 54, 54, 62, 78, 78, 80, 92, 92, 103, 130, 142, 153, 156, 156, 219, 219, 244, 244, 256, 256, 284, 284, 310, 368, 541, 541, 558, 558, 676, 748], "frequencies_at_zone_boundary_cm-1": {"A": [-16, -16, 21, 21, 39, 52, 66, 66, 79, 79, 80, 88, 89, 89, 104, 129, 140, 154, 159, 159, 219, 219, 243, 243, 251, 251, 289, 289, 365, 386, 541, 541, 558, 558, 689, 747], "M": [-12, 41, 44, 48, 56, 62, 62, 64, 68, 71, 87, 104, 107, 119, 130, 141, 145, 148, 170, 191, 209, 220, 222, 260, 267, 275, 285, 309, 315, 363, 540, 556, 572, 657, 686, 749], "L": [35, 38, 45, 57, 59, 64, 64, 66, 69, 79, 87, 94, 105, 117, 136, 140, 148, 153, 167, 191, 208, 209, 224, 264, 265, 279, 288, 313, 340, 348, 539, 556, 574, 655, 679, 744]}, "dispersion_cm-1": {"(ζ, 0, 0)": {"ζ = 0": [0, 0, 0, 49, 50, 50, 54, 55, 62, 78, 80, 87, 92, 92, 103, 130, 142, 153, 156, 161, 219, 244, 244, 256, 256, 265, 284, 298, 310, 368, 541, 541, 558, 674, 676, 748], "ζ = 1/4*": [-10, 33, 43, 51, 52, 57, 60, 61, 68, 74, 87, 93, 104, 108, 109, 127, 136, 157, 169, 170, 212, 232, 235, 256, 263, 282, 285, 293, 315, 366, 541, 557, 557, 667, 680, 749], "ζ = 1/2": [-12, 41, 44, 48, 56, 62, 62, 64, 68, 71, 87, 104, 107, 119, 130, 141, 145, 148, 170, 191, 209, 220, 222, 260, 267, 275, 285, 309, 315, 363, 540, 556, 572, 657, 686, 749]}, "(ζ, ζ, 0)": {"ζ = 0": [0, 0, 0, 49, 50, 50, 54, 55, 62, 78, 80, 87, 92, 92, 103, 130, 142, 153, 156, 161, 219, 244, 244, 256, 256, 265, 284, 298, 310, 368, 541, 541, 558, 674, 676, 748], "ζ = 1/3*": [-17, 40, 40, 52, 52, 60, 67, 67, 68, 92, 92, 106, 125, 125, 127, 130, 130, 150, 166, 209, 209, 217, 232, 232, 276, 276, 302, 306, 306, 362, 549, 549, 572, 672, 672, 748], "ζ = 1/2": [-12, 41, 44, 48, 56, 62, 62, 64, 68, 71, 87, 104, 107, 119, 130, 141, 145, 148, 170, 191, 209, 220, 222, 260, 267, 275, 285, 309, 315, 363, 540, 556, 572, 657, 686, 749]}, "(0, 0, ζ)": {"ζ = 0": [0, 0, 0, 49, 50, 50, 54, 54, 64, 78, 78, 80, 92, 92, 120, 130, 147, 153, 156, 156, 219, 219, 244, 244, 256, 256, 284, 284, 368, 382, 541, 541, 558, 558, 689, 748], "ζ = 1/4*": [-9, -9, 29, 33, 33, 51, 63, 63, 72, 79, 79, 80, 91, 91, 116, 129, 144, 153, 157, 157, 219, 219, 244, 244, 254, 254, 287, 287, 366, 384, 541, 541, 558, 558, 689, 747], "ζ = 1/2": [-16, -16, 21, 21, 39, 52, 66, 66, 79, 79, 80, 88, 89, 89, 104, 129, 140, 154, 159, 159, 219, 219, 243, 243, 251, 251, 289, 289, 365, 386, 541, 541, 558, 558, 689, 747]}}, "density_of_states": {"bin_width_cm-1": 40, "percent_of_modes": [5, 21, 13, 10, 5, 9, 6, 8, 3, 2, 0, 0, 0, 6, 2, 0, 4, 1, 3], "percent_imaginary": 0.5}, "mean_frequency_cm-1": null, "zero_point_energy_meV_per_atom": null, "vibrational_entropy_J_per_K_mol_atoms": null, "isochoric_heat_capacity_J_per_K_mol_atoms": null}, "structure": {"cell": {"a": 6.248, "c": 7.68}, "sites": [["Cs", "1a", 0, 0, 0], ["Cs", "2d", "1/3", "2/3", 0.2514], ["Zn", "2d", "1/3", "2/3", 0.6777], ["Pa", "1b", 0, 0, 0.5], ["O", "6i", 0.161, 0.839, 0.6728]], "relaxed_in": "r²SCAN", "starting_structure": "a calculated one from the Alexandria database"}, "ground_state": {"method": "r²SCAN", "program": "our DFT code", "energy_above_hull_meV_per_atom": 4, "magnetic_order": "none"}, "notes_on_the_results": {"notes": ["There are imaginary modes at 2 of the 4 wavevectors that were calculated. The lowest calculated mode is 16i cm⁻¹ at A. It has 67% of its kinetic energy on Cs, 20% on O and 13% on Zn, and moves the atoms mostly perpendicular to c. Cs moves furthest. So the crystal would probably distort at 0 K, unless zero-point motion prevents it. Heat can make such a structure stable, which harmonic phonons can't show.", "The optical frequencies at Γ are without the shift of the longitudinal modes, which takes none above the highest.", "The sums over the modes don't count as values, since they need every mode to be real. With every imaginary mode, which is 0.5% of all, taken as a real one of the same size, the sums over the zone give a mean frequency of 231 cm⁻¹, a zero-point energy of 43.0 meV per atom, and at 298 K an entropy of 33.7 and a heat capacity of 21.6 J/(K·mol of atoms). The lowest gap in the spectrum runs from 386 to 539 cm⁻¹."]}, "run_times": {"this_property": ["Our DFT code, r²SCAN single point, 13 runs (12 atoms, 72 k-points): 16 to 43 s each on 4 vCPUs (Intel Xeon), summing to 8.2 min.", "Our DFT code, r²SCAN single point, 29 runs (24 atoms, 36 k-points): 10 to 41 s each on 16 vCPUs, summing to 11 min.", "Our DFT code, r²SCAN DFPT permittivity and Born charges with their ground state (12 atoms, 72 k-points, 72-point k-mesh for the field's response in a reduced basis, 256-point k-mesh for the sum of the electric susceptibility): 2.4 min on 16 vCPUs (Intel Xeon).", "phonopy, phonon spectrum and thermal properties from given force constants (12 atoms): 6 s on 4 vCPUs (Intel Xeon).", "phonopy, phonon density of states from given force constants (12 atoms): 3 s on 4 vCPUs (Intel Xeon).", "phonopy, phonon dispersion from given force constants (12 atoms): 1 s on 4 vCPUs (Intel Xeon).", "Together these used 4.1 vCPU-hours."]}}